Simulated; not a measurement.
{"formula": "Y5Sb4Se", "space_group": "I4/mmm", "property": "electric field gradients and quadrupole couplings", "method": {"name": "r²SCAN+rVV10", "program": "dft", "known_error": "In our tests on 74 crystals, 83 quadrupole couplings of various elements lay typically 10% from the measured ones, and within 25% four times in five, though small ones can be far off."}, "notes": ["The gradients are for atoms at rest. Vzz is the tensor's principal value of largest size. A coupling is the size of eQVzz/h, for the isotope's tabulated quadrupole moment Q (Stone, IAEA, INDC(NDS)-0833, 2021). A site's number counts its element's sites in the structure's order.", "Spin–orbit coupling is left out, which can move the gradients at and beside Sb. In our tests it moved some heavy elements' by next to nothing, and Bi's in Bi₂Se₃ by over half."], "caution": "Some of these results are doubtful; see the notes after them.", "values": {"sites": {"Y1": {"Vzz_1e21_V_per_m2": -9.58, "asymmetry": 0.0}, "Y2": {"Vzz_1e21_V_per_m2": 1.72, "asymmetry": 0.0}, "Y3": {"Vzz_1e21_V_per_m2": 2.35, "asymmetry": 0.0}, "Sb1": {"Vzz_1e21_V_per_m2": -0.16, "asymmetry": 0.0, "Vzz_axis": "along c (towards a neighbouring Y)", "isotope": "121Sb", "quadrupole_coupling_size_MHz": 2.15, "highest_NQR_line_MHz": 0.645}, "Sb2": {"Vzz_1e21_V_per_m2": 0.96, "asymmetry": 0.0, "Vzz_axis": "along c (towards a neighbouring Y)", "isotope": "121Sb", "quadrupole_coupling_size_MHz": 12.6, "highest_NQR_line_MHz": 3.79}, "Se": {"Vzz_1e21_V_per_m2": -4.23, "asymmetry": 0.0}}}, "structure": {"cell": {"a": 4.32, "c": 30.469}, "sites": [["Y", "2a", 0, 0, 0], ["Y", "4e", 0, 0, 0.2003], ["Y", "4e", 0, 0, 0.4025], ["Sb", "4e", 0, 0, 0.0983], ["Sb", "4e", 0, 0, 0.3016], ["Se", "2b", 0, 0, 0.5]], "relaxed_in": "r²SCAN+rVV10", "starting_structure": "a calculated one from the Alexandria database"}, "ground_state": {"method": "r²SCAN+rVV10", "program": "dft", "energy_above_hull_meV_per_atom": 15, "magnetic_order": "none"}, "notes_on_the_results": {"notes": ["By Löwdin's projections, Sb1's p orbital along the axis of Vzz holds 1.34 electrons, and the two across it 1.34 each on average; Sb2's p orbital along the axis of Vzz holds 1.33 electrons, and the two across it 1.33 each on average. These counts move charge from anions to cations, so they compare only between sites with like neighbours, and to about 0.03 electron. In our tests an imbalance of under 0.2 electron followed the gradient poorly.", "At Y1, Y2, Y3 and Se, a coarser mesh of k-points may change the gradient by up to a quarter, or by 0.04 × 10²¹ V/m² where it is small.", "The remaining notes are on the crystal's structure and ground state.", "Another structure of this formula, one from Alexandria in space group Immm, lies 11 meV per atom below the crystal."]}, "run_times": {"this_property": ["r²SCAN+rVV10 single point with electric field gradients, 2 runs (10 atoms): 16 s (1,600 k-points) and 18 s (675 k-points) on 16 vCPUs (AMD EPYC).", "r²SCAN+rVV10 single point (10 atoms, 324 k-points): 34 s on 4 vCPUs (AMD EPYC).", "Together these used 11 vCPU-minutes."]}}